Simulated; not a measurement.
{"formula": "CoF2", "space_group": "P4_2/mnm", "property": "lattice thermal conductivity", "of": {"temperature_K": 600}, "method": {"name": "the phonons' Boltzmann equation with three-phonon, four-phonon and isotope scattering but none by spins, and wave-like tunnelling between branches, on forces from r²SCAN+U", "program": "The DFT code, phono3py 4.13 and FourPhonon 1.3, with our own scripts for the force constants", "known_error": "In our test of r²SCAN near 300 K on 7 crystals with such strongly damped phonons, it was typically a factor of 1.4 from the measured value, and mostly too low. None of those was a metal or a magnet, or held hydrogen."}, "notes": ["The conductivity is a mean over directions, for the perfect lattice as it is at 0 K, whether or not that survives to this temperature.", "The force constants were fitted to the forces in 108 randomly displaced supercells, with Born charges found by perturbation theory with PBEsol+U, on the crystal as relaxed in that, with a U of 3.32 eV on Co.", "The forces are those of the antiferromagnetic state that was calculated, at 0 K. Heat that the spins carry is left out, and so is their scattering of phonons. That scattering would lower the lattice's part, above all where the spins are disordered. In our test at 300 K, MnF₂, MnO and MnTe, and NiO and Fe₂O₃ with a U, came out at 0.7 to 1.4 times their measured conductivities, but Cr₂O₃ at 3.4 times.", "The strongest bonds set the cubic forces' share, which says little of a loosely held atom.", "The carriers' medians are weighted by the heat that each mode carries, and that of the free path needn't be the product of the other two. These medians follow whichever modes still carry the heat, so more scattering can raise them.", "Branches are counted from the lowest at each wavevector.", "The phonons' mesh has 2,057 wavevectors, and a listed mode's share of the heat is that of all its equivalent wavevectors together. The modes nearest Γ also stand for the longer waves that the mesh misses, so their shares, and those of the lowest frequencies, depend on the mesh. The four-phonon rates are sampled at random, so the lifetime and share of a mode that is scattered mostly that way can be far off.", "Tunnelling between branches is in the conductivity, and is left out of the shares of the heat and of the medians.", "The grains' walls are taken to scatter every phonon. The values by axis within one grain have the bulk crystal's tunnelling.", "The heat capacity and the diffusivity too are the vibrations' alone.", "Wavevectors q are in the reciprocal axes of the conventional cell.", "The remaining notes are on the crystal's structure and ground state.", "In our tests on five chlorides and bromides, the gap in r²SCAN with a U was up to 1.5 eV too narrow. We have tested no fluoride, whose gap may be several eV too narrow.", "r²SCAN+U can choose the wrong magnetic order, or give one to a crystal that really has none."], "caution": "Some of these results are doubtful; see the notes after them.", "values": {"conductivity_W_per_m_K": 4.7, "conductivity_by_axis_W_per_m_K": {"a": 3.9, "b": 3.9, "c": 6.3}, "isotopically_pure_conductivity_W_per_m_K": 4.7, "conductivity_in_100_nm_grains_W_per_m_K": 4.2, "conductivity_by_axis_within_one_100_nm_grain_W_per_m_K": {"a": 3.5, "b": 3.5, "c": 5.6}, "frequency_below_which_heat_is_carried_in_100_nm_grains_cm-1": {"50%": 103, "90%": 246}, "percent_of_heat_by_the_lowest_three_branches_in_100_nm_grains": 56, "lattice_thermal_diffusivity_mm2_per_s": 1.4, "isochoric_heat_capacity_MJ_per_m3_K": 3.4, "heat_carriers": {"median_free_path_nm": 6.5, "median_speed_km_per_s": 2.9, "median_lifetime_ps": 2.0, "percent_of_heat_capacity_that_carries_half_the_heat": 3.2}, "frequency_below_which_heat_is_carried_cm-1": {"50%": 94, "90%": 222}, "percent_of_heat_by_frequency_cm-1": {"0 to 50": 22, "50 to 100": 33, "100 to 150": 20, "150 to 200": 13, "200 to 250": 5, "250 to 300": 4, "over 300": 4}, "percent_of_heat_by_branch": {"1": 31, "2": 23, "3": 7, "4": 13, "5": 4, "6": 3, "7 to 18": 19}, "modes_that_carry_the_most_heat": [{"branch": 1, "at": "q = (1/11, 0, 1/17)", "equivalent_wavevectors": 8, "frequency_cm-1": 24, "speed_km_per_s": 2.7, "lifetime_ps": 38, "percent_of_heat": 2.3}, {"branch": 1, "at": "q = (1/11, 0, 0)", "equivalent_wavevectors": 4, "frequency_cm-1": 19, "speed_km_per_s": 2.9, "lifetime_ps": 43, "percent_of_heat": 1.9}, {"branch": 2, "at": "q = (1/11, 0, 0)", "equivalent_wavevectors": 4, "frequency_cm-1": 29, "speed_km_per_s": 4.4, "lifetime_ps": 14, "percent_of_heat": 1.3}, {"branch": 2, "at": "q = (1/11, 0, 1/17)", "equivalent_wavevectors": 8, "frequency_cm-1": 34, "speed_km_per_s": 4.0, "lifetime_ps": 9.9, "percent_of_heat": 1.3}, {"branch": 2, "at": "q = (1/11, 1/11, 1/17)", "equivalent_wavevectors": 8, "frequency_cm-1": 38, "speed_km_per_s": 3.5, "lifetime_ps": 14, "percent_of_heat": 1.3}, {"branch": 1, "at": "q = (2/11, 1/11, 0)", "equivalent_wavevectors": 8, "frequency_cm-1": 36, "speed_km_per_s": 5.5, "lifetime_ps": 5.9, "percent_of_heat": 1.2}, {"branch": 4, "at": "q = (1/11, 1/11, 1/17)", "equivalent_wavevectors": 8, "frequency_cm-1": 70, "speed_km_per_s": 6.1, "lifetime_ps": 4.1, "percent_of_heat": 1.1}, {"branch": 1, "at": "q = (2/11, 1/11, 1/17)", "equivalent_wavevectors": 16, "frequency_cm-1": 36, "speed_km_per_s": 3.5, "lifetime_ps": 6.9, "percent_of_heat": 1.1}], "heat_capacity_weighted_anharmonic_linewidth_percent_of_frequency": 5.8, "cubic_forces_at_classical_thermal_displacements_percent_of_harmonic": 30, "four_phonon_percent_of_heat_carrying_phonons_scattering": 21, "tunnelling_percent_of_conductivity": 10}, "structure": {"cell": {"a": 4.69, "c": 3.189}, "sites": [["Co", "2a", 0, 0, 0], ["F", "4f", 0.3043, 0.3043, 0]], "relaxed_in": "r²SCAN+U (U = 2.3 eV on Co)", "starting_structure": "a measured one from the Crystallography Open Database"}, "ground_state": {"method": "r²SCAN+U", "program": "dft", "energy_above_hull_meV_per_atom": 0, "magnetic_order": "antiferromagnetic"}, "notes_on_the_results": {"notes": ["The conductivity would be 29% higher without four-phonon scattering, and unchanged in the relaxation-time approximation.", "Our own correction for the longest sound waves, which phono3py's mesh samples poorly, gives 6% of the conductivity.", "Tunnelling isn't calculated again for the mean values without four-phonon scattering, with one isotope of each element and in grains, but is held at 0.48 W/(m K).", "By the fitted force constants, the lowest optical mode at Γ is 57 cm⁻¹, moving the atoms mostly perpendicular to c, with 100% of its kinetic energy on F; and the lowest mode of the waves that double the cell, at M, is 66 cm⁻¹, moving the atoms mostly perpendicular to c, with 75% of its kinetic energy on Co and 25% on F.", "At 600 K its phonons are strongly damped. Heat then also shifts their frequencies, which is left out, and can change the value by a third or more.", "A separate calculation of its harmonic spectrum, by frozen waves, found no imaginary mode at its own wavevectors."]}, "run_times": {"this_property": ["Drawing of randomly displaced supercells: 2 s on 4 vCPUs (AMD EPYC).", "r²SCAN+U single point, 100 runs (spin-polarised): from 26 s (18 atoms, 16 k-points) to 4.8 min (30 atoms, 12 k-points) on 4 vCPUs (AMD EPYC), summing to 1.8 h.", "r²SCAN+U single point, 12 runs (30 atoms, spin-polarised): from 35 s (18 k-points) to 67 s (3×3×3 k-mesh) on 16 vCPUs (AMD EPYC), summing to 8.4 min.", "PBEsol+U single point, 5 runs (6 atoms, spin-polarised): from 3 s (72 k-points, light settings) to 10 s (512 k-points) on 4 vCPUs, summing to 27 s.", "PBEsol+U search for the lowest filling of the orbitals, 2 runs (6 atoms, 45 k-points, spin-polarised, light settings): 2 to 9 s each on 4 vCPUs.", "PBEsol+U relaxation (6 atoms, 175 k-points, spin-polarised, 5 steps): 9 s on 4 vCPUs (AMD EPYC).", "PBEsol+U single point with band energies, 2 runs (6 atoms, 512 k-points, spin-polarised): 8 s (bands at 55 k-points) and 14 s (bands at 166 k-points) on 4 vCPUs (AMD EPYC).", "PBEsol+U DFPT permittivity and Born charges with their ground state (6 atoms, 175 k-points, spin-polarised): 69 s on 4 vCPUs (AMD EPYC).", "phono3py and FourPhonon, phonon Boltzmann transport with three-phonon scattering and randomly sampled four-phonon processes, after a fit of force constants to given forces (6 atoms, 2,057 three-phonon q-points): 3.9 min on 16 vCPUs (AMD EPYC).", "Together these used 11 vCPU-hours."]}}